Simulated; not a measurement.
{"formula": "CrB3", "space_group": "R-3m", "property": "electric field gradients and quadrupole couplings", "method": {"name": "r²SCAN", "program": "dft", "known_error": "In our tests on 74 crystals, none a known magnet or with a U, 83 quadrupole couplings lay typically 10% from the measured ones, but small ones can be far off, and in four salts with nearly degenerate d orbitals Fe's Mössbauer splittings were mostly 1.6 to 3 times too large."}, "notes": ["The gradients are for atoms at rest. Vzz is the tensor's principal value of largest size. A coupling is the size of eQVzz/h, for the isotope's tabulated quadrupole moment Q (Stone, IAEA, INDC(NDS)-0833, 2021).", "The gradients are those of the magnetic state, whose order, uneven filling of the orbitals or slight distortion can give a site a gradient or an asymmetry that the structure's symmetry forbids. Where it makes a site's atoms differ, the largest is given. An NQR line leaves out the hyperfine field of that order, which would split it.", "The remaining notes are on the crystal's structure and ground state.", "r²SCAN puts the magnetic metals Cr, Fe and Co too low in energy beside many of their compounds, so one that has been made can seem unstable, most of all where that element is among its competing phases.", "In an intermetallic compound, boride, carbide or silicide of a transition metal, the gap in r²SCAN can be too wide as well as too narrow.", "r²SCAN can choose the wrong magnetic order, or give one to a crystal that really has none."], "structure": {"cell": {"a": 5.106, "c": 8.689}, "sites": [["Cr", "6c", 0, 0, 0.1655], ["B", "18f", 0.3325, 0, 0]], "relaxed_in": "r²SCAN", "starting_structure": "a guess, made by putting other elements into another crystal's structure, and relaxing or resizing it with learned potentials"}, "values": {"sites": {"Cr": {"Vzz_1e21_V_per_m2": -0.075, "asymmetry": 0.0, "isotope": "53Cr", "quadrupole_coupling_size_MHz": 0.27, "highest_NQR_line_MHz": 0.135}, "B": {"Vzz_1e21_V_per_m2": 0.94, "asymmetry": 0.17, "Vzz_axis": "at 83° to its shortest bond (to B)", "isotope": "11B", "quadrupole_coupling_size_MHz": 0.924, "highest_NQR_line_MHz": 0.464}}}, "ground_state": {"method": "r²SCAN", "program": "dft", "energy_above_hull_meV_per_atom": 71, "magnetic_order": "antiferromagnetic"}, "notes_on_the_results": {"notes": ["By Löwdin's projections, B's p orbital along the axis of Vzz holds 0.80 electrons, and the two across it 0.86 each on average. These counts move charge from anions to cations, so they compare only between sites with like neighbours, and to about 0.03 electron. In our tests an imbalance of under 0.2 electron followed the gradient poorly."]}, "run_times": {"this_property": ["r²SCAN single point with electric field gradients (8 atoms, 9×9×9 k-mesh, spin-polarised): 30 s on 4 vCPUs (AMD EPYC).", "r²SCAN single point (8 atoms, 9×9×9 k-mesh, spin-polarised): 31 s on 4 vCPUs (AMD EPYC).", "Together these used 4.1 vCPU-minutes."]}}